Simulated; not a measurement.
{"formula": "Mg4In15Sn", "space_group": "P4/mmm", "property": "Mössbauer parameters", "of": {"nucleus": "119Sn"}, "method": {"name": "r²SCAN", "program": "dft", "known_error": "In our tests its isomer shifts missed 27 measured ones by 0.12 mm/s on average, and its splittings were typically a quarter off, and too large for tin(II)."}, "notes": ["The parameters are for atoms at rest. Velocities are for the γ ray of 23.87 keV. The splitting has the sign of eQVzz, for the excited level's tabulated quadrupole moment Q of −132 mb (Stone, IAEA, INDC(NDS)-0833, 2021).", "The isomer shift is against CaSnO₃ or SnO₂, from the density at the nucleus by a straight line that is fitted to the measured shifts of 27 sites. How well it ranks similar crystals hasn't been tested.", "Spin–orbit coupling is left out, which can move the gradients at and beside In and Sn. In our tests it moved some heavy elements' by next to nothing, and Bi's in Bi₂Se₃ by over half."], "values": {"sites": {"Sn": {"isomer_shift_mm_per_s": 2.92, "quadrupole_splitting_mm_per_s": -0.34, "Vzz_1e21_V_per_m2": 4.11, "asymmetry": 0, "Vzz_axis": "along c"}}}, "structure": {"cell": {"a": 4.593, "c": 23.488}, "sites": [["Mg", "2g", 0, 0, 0.2059], ["Mg", "2g", 0, 0, 0.4019], ["In", "1c", 0.5, 0.5, 0], ["In", "2e", 0, 0.5, 0.5], ["In", "2h", 0.5, 0.5, 0.2053], ["In", "2h", 0.5, 0.5, 0.4018], ["In", "4i", 0, 0.5, 0.1065], ["In", "4i", 0, 0.5, 0.3038], ["Sn", "1a", 0, 0, 0]], "relaxed_in": "r²SCAN", "starting_structure": "a calculated one from the Alexandria database"}, "ground_state": {"method": "r²SCAN", "program": "dft", "energy_above_hull_meV_per_atom": 33, "magnetic_order": "none"}, "notes_on_the_results": {"notes": ["By Löwdin's projections, Sn's valence shell holds 1.60 s and 2.21 p electrons, of which the p orbital along the axis of Vzz holds 0.71 electrons, and the two across it 0.75 each on average. These counts move charge from anions to cations, so they compare only between sites with like neighbours, and to about 0.03 electron. In our tests an imbalance of under 0.2 electron followed the gradient poorly. In a few test crystals an s electron was worth about +3.6 mm/s of shift, and a p electron −0.4."]}, "run_times": {"this_property": ["r²SCAN single point with electric field gradients, 2 runs (20 atoms): 15 s (256 k-points) and 28 s (392 k-points) on 16 vCPUs (AMD EPYC).", "r²SCAN single point (20 atoms, 400 k-points): 32 s on 16 vCPUs (AMD EPYC).", "Together these used 20 vCPU-minutes."]}}